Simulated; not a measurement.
{"formula": "AuSb2O6", "space_group": "P4_2/mnm", "property": "orbital make-up of the electronic states", "method": {"name": "r²SCAN, with Löwdin's projections of the states", "program": "our DFT code", "known_error": "In our tests on 61 crystals, our DFT code and VASP agreed within 0.05 eV on a centre and 1 point on a share nine times in ten, but another choice of orbitals often changes a share by 10 to 60% of itself, and typically moves a centre by 0.1 eV, or by 0.3 for an early metal's d and 0.7 for a metal's p."}, "notes": ["Our DFT code projects the states on free atoms' orbitals, made orthogonal by Löwdin's method, and our own script averages over energy, so counts and shares are approximate.", "A shell's centre is the mean energy of the middle 80% of its filled states, over all its element's atoms, and its marks are the means around their 10% and 90% points. Its count includes its share of the bonds, so a formally empty shell has one too.", "What a shell has below the lowest energy that is counted, as in the 2s bands of N, O and F, is left out, so its count can be short.", "Energies are from the Fermi level, and states are counted down to −12 eV, or −17 for Sb 5s. A shell may have gaps between its marks, so its centre is a mean and needn't be a level. Weight in a distant band can pull a mark far out, and the centre too.", "Densities of states are of both spins, and are converged to about 5%, except beside narrow peaks and in dips. Those at the Fermi level are averaged over about 0.1 eV, so beside a steep edge they take in its tail.", "The rest of the states lies in shells that aren't named, such as most elements' outer s, or in no orbital, as between the atoms. Most metals' empty p shells aren't projected on, so their neighbours' counts and shares take in part of that weight.", "These states are calculated without spin–orbit coupling, which would split Au 5d and Sb 5p.", "The remaining notes are on the crystal's structure and ground state.", "Without a U, r²SCAN can turn an insulating oxide or halide with moments into a metal.", "r²SCAN can give a metal moments that are too large, or that the real one lacks, and can choose the wrong order."], "structure": {"cell": {"a": 4.761, "c": 9.802}, "sites": [["Au", "2a", 0, 0, 0], ["Sb", "4e", 0, 0, 0.3317], ["O", "4f", 0.3189, 0.3189, 0], ["O", "8j", 0.2917, 0.2917, 0.3137]], "relaxed_in": "r²SCAN", "starting_structure": "a calculated one from the Alexandria database"}, "values": {"filled_shells": {"Au 5d": {"electrons_per_atom": 9.2, "centre_eV": -3.17, "lower_mark_eV": -6.0, "upper_mark_eV": -0.5}, "Sb 5s": {"electrons_per_atom": 0.7, "centre_eV": -9.97, "lower_mark_eV": -11.5, "upper_mark_eV": -5.4}, "Sb 5p": {"electrons_per_atom": 1.1, "centre_eV": -6.59, "lower_mark_eV": -8.6, "upper_mark_eV": -3.7}, "O 2p": {"electrons_per_atom": 5.0, "centre_eV": -4.41, "lower_mark_eV": -8.0, "upper_mark_eV": -1.9}}, "states_at_the_fermi_level_per_eV_per_atom": null, "mean_states_per_eV_per_atom_in_ranges_from_the_fermi_level": {"−1.5 to 0 eV": 0.22, "−0.3 to 0 eV": 0.37, "0 to 0.3 eV": 0.037, "0 to 1.5 eV": 0.11}, "shares_at_the_fermi_level_percent": {"Au 5d": 49, "O 2p": 42, "Sb 5s": 2, "Sb 5p": 2, "the rest": 6}, "states_at_the_fermi_level_per_eV_per_atom_of_its_element": null}, "ground_state": {"method": "r²SCAN", "program": "our DFT code", "energy_above_hull_meV_per_atom": 109, "magnetic_order": "antiferromagnetic"}, "notes_on_the_results": {"notes": ["No value is given for the states at the Fermi level, since the states vary too steeply with energy there for an average to describe them.", "Within 1.5 eV of the Fermi level the density of states, per eV and atom and averaged over about 0.1 eV, is highest (0.70) at −0.45 eV. It stays above half of that from −0.62 to −0.28 eV. Unaveraged, it is under 0.002, as in a gap or a very light band, from about −1.56 to −0.81 eV.", "The remaining notes are on the crystal's structure and ground state.", "Another structure of this formula, one built by analogy with a form of CuSb₂O₆, in space group P2_1/c, lies 13 meV per atom below the crystal."]}, "run_times": {"this_property": ["Our DFT code, r²SCAN single point with density of states (36 atoms, 128 k-points, 686-point k-mesh for the density of states, spin-polarised): 2.9 min on 16 vCPUs (AMD EPYC)."]}}